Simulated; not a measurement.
{"series": "Ions by the loss of Cl from CoCl₃₋ₙBrₙ, in the gas", "what_changes": "the number of Cl ligands that Br replaces, n", "about": "These values are gathered from the members' own records, and the series may have further members that aren't given here. A pair of members is compared in the methods that have both. The methods disagree on it if two put it in opposite orders, each by more than any stated margin, and it's otherwise too close to tell if one is within that margin. Signs are counted likewise. A percentage is null where the mean size is within the margin. Agreement between methods doesn't show that they're right.", "quantities": [{"quantity": "the threshold at 0 K of dissociative attachment, with the electron on what is lost, in eV", "methods_and_checks": ["A threshold is the least energy that an electron has to bring for the parts at rest, with no barrier or resonance calculated, and a negative one means that the step gives out energy. Single points in PySCF, in a triple-zeta basis with diffuse functions (quadruple zeta for CCSD(T)), on ωB97X-D3(BJ) structures, with a shared spin–orbit shift and, unless the value is vertical, zero-point energy. A member may never have been made. Each ion has the lowest form that any start reached. Other isomers weren't searched for, and may lie lower. Thresholds of attachment aren't checked against measurements."], "members": [{"member": "e⁻ + CoCl3 → CoCl2 + Cl⁻", "ωB97M-V": -1.98, "PBE0-D3(BJ)": -1.58, "r²SCAN-D4": -1.04, "B2GP-PLYP-D3(BJ)": -1.86, "CCSD(T)": -1.7}, {"member": "e⁻ + CoCl2Br → CoClBr + Cl⁻", "ωB97M-V": -1.95, "PBE0-D3(BJ)": -1.55, "r²SCAN-D4": -1.0, "B2GP-PLYP-D3(BJ)": -1.79, "CCSD(T)": -1.66}, {"member": "e⁻ + CoClBr2 → CoBr2 + Cl⁻", "ωB97M-V": -1.94, "PBE0-D3(BJ)": -1.52, "r²SCAN-D4": -0.97, "B2GP-PLYP-D3(BJ)": -1.73, "CCSD(T)": -1.63}], "agreement": {"margin": 0.05, "all methods": {"on_each_member's_sign": {"agree": 3, "disagree": 0}, "on_each_pair's_order": {"agree": 0, "disagree": 0, "too_close_to_tell": 3}}, "PBE0-D3(BJ) against ωB97M-V": {"on_each_member's_sign": {"agree": 3, "disagree": 0}, "on_each_pair's_order": {"agree": 0, "disagree": 0, "too_close_to_tell": 3}, "mean_difference": 0.407, "mean_absolute_difference_as_percent_of_the_mean_size": 20.8, "mean_absolute_difference_in_changes_between_members_as_percent_of_their_mean_size": null}, "r²SCAN-D4 against ωB97M-V": {"on_each_member's_sign": {"agree": 3, "disagree": 0}, "on_each_pair's_order": {"agree": 0, "disagree": 0, "too_close_to_tell": 3}, "mean_difference": 0.953, "mean_absolute_difference_as_percent_of_the_mean_size": 48.7, "mean_absolute_difference_in_changes_between_members_as_percent_of_their_mean_size": null}, "B2GP-PLYP-D3(BJ) against ωB97M-V": {"on_each_member's_sign": {"agree": 3, "disagree": 0}, "on_each_pair's_order": {"agree": 0, "disagree": 0, "too_close_to_tell": 3}, "mean_difference": 0.163, "mean_absolute_difference_as_percent_of_the_mean_size": 8.3, "mean_absolute_difference_in_changes_between_members_as_percent_of_their_mean_size": null}, "CCSD(T) against ωB97M-V": {"on_each_member's_sign": {"agree": 3, "disagree": 0}, "on_each_pair's_order": {"agree": 0, "disagree": 0, "too_close_to_tell": 3}, "mean_difference": 0.293, "mean_absolute_difference_as_percent_of_the_mean_size": 15.0, "mean_absolute_difference_in_changes_between_members_as_percent_of_their_mean_size": null}}}, {"quantity": "the threshold at 0 K of dissociative ionisation, in eV", "methods_and_checks": ["A threshold is the least energy that an electron has to bring for the parts at rest, with no barrier or resonance calculated, and a negative one means that the step gives out energy. Single points in PySCF, in a triple-zeta basis with diffuse functions (quadruple zeta for CCSD(T)), on ωB97X-D3(BJ) structures, with a shared spin–orbit shift and, unless the value is vertical, zero-point energy. A member may never have been made. Each ion has the lowest form that any start reached. Other isomers weren't searched for, and may lie lower. The check that follows covers only the members that are marked as within it. On 16 measured thresholds of dissociative ionisation (of halomethanes, three hydrides and three carbonyls), ωB97M-V is off by a mean of 0.25 eV (2.1%), which passes the limit of 3% that was set beforehand, as do its trends."], "members": [{"member": "e⁻ + CoCl3 → CoCl2⁺ + Cl + 2 e⁻", "ωB97M-V": 12.43, "PBE0-D3(BJ)": 12.33, "r²SCAN-D4": 12.49, "B2GP-PLYP-D3(BJ)": 12.27, "CCSD(T)": 12.43}, {"member": "e⁻ + CoCl2Br → CoClBr⁺ + Cl + 2 e⁻", "ωB97M-V": 12.24, "PBE0-D3(BJ)": 12.14, "r²SCAN-D4": 12.3, "B2GP-PLYP-D3(BJ)": 12.43, "CCSD(T)": 12.39}, {"member": "e⁻ + CoClBr2 → CoBr2⁺ + Cl + 2 e⁻", "note": "The triplet of CoBr2⁺ lies too close to its quintet to be sure of its spin.", "ωB97M-V": 12.1, "PBE0-D3(BJ)": 11.96, "r²SCAN-D4": 12.13, "B2GP-PLYP-D3(BJ)": 11.83, "CCSD(T)": 12.07}], "agreement": {"margin": 0.05, "all methods": {"on_each_member's_sign": {"agree": 3, "disagree": 0}, "on_each_pair's_order": {"agree": 2, "disagree": 1}}, "PBE0-D3(BJ) against ωB97M-V": {"on_each_member's_sign": {"agree": 3, "disagree": 0}, "on_each_pair's_order": {"agree": 3, "disagree": 0}, "mean_difference": -0.113, "mean_absolute_difference_as_percent_of_the_mean_size": 0.9, "mean_absolute_difference_in_changes_between_members_as_percent_of_their_mean_size": 12.1}, "r²SCAN-D4 against ωB97M-V": {"on_each_member's_sign": {"agree": 3, "disagree": 0}, "on_each_pair's_order": {"agree": 3, "disagree": 0}, "mean_difference": 0.05, "mean_absolute_difference_as_percent_of_the_mean_size": 0.4, "mean_absolute_difference_in_changes_between_members_as_percent_of_their_mean_size": 9.1}, "B2GP-PLYP-D3(BJ) against ωB97M-V": {"on_each_member's_sign": {"agree": 3, "disagree": 0}, "on_each_pair's_order": {"agree": 2, "disagree": 1}, "mean_difference": -0.08, "mean_absolute_difference_as_percent_of_the_mean_size": 1.7, "mean_absolute_difference_in_changes_between_members_as_percent_of_their_mean_size": 139.4}, "CCSD(T) against ωB97M-V": {"on_each_member's_sign": {"agree": 3, "disagree": 0}, "on_each_pair's_order": {"agree": 2, "disagree": 0, "too_close_to_tell": 1}, "mean_difference": 0.04, "mean_absolute_difference_as_percent_of_the_mean_size": 0.5, "mean_absolute_difference_in_changes_between_members_as_percent_of_their_mean_size": 54.5}}}, {"quantity": "the threshold at 0 K of dissociative attachment, with the electron on what remains, in eV", "methods_and_checks": ["A threshold is the least energy that an electron has to bring for the parts at rest, with no barrier or resonance calculated, and a negative one means that the step gives out energy. Single points in PySCF, in a triple-zeta basis with diffuse functions (quadruple zeta for CCSD(T)), on ωB97X-D3(BJ) structures, with a shared spin–orbit shift and, unless the value is vertical, zero-point energy. A member may never have been made. Each ion has the lowest form that any start reached. Other isomers weren't searched for, and may lie lower. Thresholds of attachment aren't checked against measurements."], "members": [{"member": "e⁻ + CoCl3 → CoCl2⁻ + Cl", "note": "In the reference determinant of B2GP-PLYP-D3(BJ), CoCl2⁻ is a mixture of spins (⟨S²⟩ is 2.17, against 2.00 for a pure triplet), which makes B2GP-PLYP-D3(BJ) less sure.", "ωB97M-V": -0.92, "PBE0-D3(BJ)": -0.48, "r²SCAN-D4": 0.01, "B2GP-PLYP-D3(BJ)": -1.05, "CCSD(T)": -0.66}, {"member": "e⁻ + CoCl2Br → CoClBr⁻ + Cl", "ωB97M-V": -0.97, "PBE0-D3(BJ)": -0.51, "r²SCAN-D4": 0.0, "B2GP-PLYP-D3(BJ)": -1.09, "CCSD(T)": -0.69}, {"member": "e⁻ + CoClBr2 → CoBr2⁻ + Cl", "ωB97M-V": -1.02, "PBE0-D3(BJ)": -0.54, "r²SCAN-D4": 0.0, "B2GP-PLYP-D3(BJ)": -1.12, "CCSD(T)": -0.72}], "agreement": {"margin": 0.05, "all methods": {"on_each_member's_sign": {"agree": 0, "disagree": 0, "too_close_to_tell": 3}, "on_each_pair's_order": {"agree": 0, "disagree": 0, "too_close_to_tell": 3}}, "PBE0-D3(BJ) against ωB97M-V": {"on_each_member's_sign": {"agree": 3, "disagree": 0}, "on_each_pair's_order": {"agree": 1, "disagree": 0, "too_close_to_tell": 2}, "mean_difference": 0.46, "mean_absolute_difference_as_percent_of_the_mean_size": 47.4, "mean_absolute_difference_in_changes_between_members_as_percent_of_their_mean_size": 40.0}, "r²SCAN-D4 against ωB97M-V": {"on_each_member's_sign": {"agree": 0, "disagree": 0, "too_close_to_tell": 3}, "on_each_pair's_order": {"agree": 0, "disagree": 0, "too_close_to_tell": 3}, "mean_difference": 0.973, "mean_absolute_difference_as_percent_of_the_mean_size": 100.3, "mean_absolute_difference_in_changes_between_members_as_percent_of_their_mean_size": 90.0}, "B2GP-PLYP-D3(BJ) against ωB97M-V": {"on_each_member's_sign": {"agree": 3, "disagree": 0}, "on_each_pair's_order": {"agree": 1, "disagree": 0, "too_close_to_tell": 2}, "mean_difference": -0.117, "mean_absolute_difference_as_percent_of_the_mean_size": 12.0, "mean_absolute_difference_in_changes_between_members_as_percent_of_their_mean_size": 30.0}, "CCSD(T) against ωB97M-V": {"on_each_member's_sign": {"agree": 3, "disagree": 0}, "on_each_pair's_order": {"agree": 1, "disagree": 0, "too_close_to_tell": 2}, "mean_difference": 0.28, "mean_absolute_difference_as_percent_of_the_mean_size": 28.9, "mean_absolute_difference_in_changes_between_members_as_percent_of_their_mean_size": 40.0}}}]}